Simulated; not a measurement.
{"formula": "Ba8PtAu2", "space_group": "C2/m", "property": "Bader charges", "method": {"name": "r²SCAN, with Bader's analysis of the density", "program": "our DFT code", "known_error": "In our tests on over 100 crystals, our DFT code's and VASP's mean charges of an element differed by 0.01 e in the median, and by about 0.3 e at most, in perchlorates, where our DFT code's match a calculation with all the electrons."}, "notes": ["Sites are numbered by element in the order of the structure's list, and are given only where an element's atoms differ by 0.05 e or more.", "A Bader charge is not an oxidation state: in a salt it's usually smaller, and in an alloy it also counts how the atoms share the space.", "Our own script averages the atoms' charges, and gives any maximum of the density on a bond between two like atoms of a non-metal or metalloid to those atoms.", "Electrons between the atoms, as in an electride, count as an atom's unless the density has a maximum there.", "The values leave out spin–orbit coupling."], "values": {"mean_charges_e": {"Ba": 0.73, "Pt": -2.06, "Au": -1.89}, "charges_of_unlike_sites_e": {"Ba1": 0.57, "Ba2": 0.69, "Ba3": 0.83}, "mean_basin_volumes_Å3": {"Ba": 47.5, "Pt": 49.0, "Au": 54.2}}, "structure": {"cell": {"a": 13.994, "b": 10.21, "c": 7.926, "beta": 108.41}, "sites": [["Ba", "4i", 0.1355, 0, 0.7549], ["Ba", "4i", 0.4249, 0, 0.2409], ["Ba", "8j", 0.1435, 0.2045, 0.2501], ["Pt", "2a", 0, 0, 0], ["Au", "4i", 0.3111, 0, 0.5445]], "relaxed_in": "r²SCAN", "starting_structure": "a calculated one from the Alexandria database"}, "ground_state": {"method": "r²SCAN", "program": "our DFT code", "energy_above_hull_meV_per_atom": 25, "magnetic_order": "none"}, "run_times": {"this_property": ["Our DFT code, r²SCAN single point with Bader charges (11 atoms, 175 k-points): 27 s on 16 vCPUs (AMD EPYC)."]}}